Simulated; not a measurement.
{"formula": "Zr3Fe20B6", "space_group": "Fm-3m", "property": "magnetocrystalline anisotropy and orbital moments", "method": {"name": "r²SCAN with spin–orbit coupling, by second variation with a local stand-in for r²SCAN's exchange–correlation kernel in the spins' response", "program": "dft", "known_error": "We haven't tested its orbital moments against measurements."}, "notes": ["Orbital moments are means over a site's atoms, within atomic spheres, in second variation, and positive where parallel to the atom's spin.", "The finest k-mesh has 125 points, with 178 empty bands and a smearing of 0.1 eV.", "An element's sites are numbered as they come in the structure.", "The remaining notes are on the crystal's structure and ground state.", "r²SCAN puts the magnetic metals Cr, Fe and Co too low in energy beside many of their compounds, so one that has been made can seem unstable, most of all where that element is among its competing phases.", "r²SCAN can give a metal moments that are too large, or that the real one lacks, and can choose the wrong order."], "values": {"anisotropy_constant_MJ_per_m3": null, "spin_magnetisation_T": 1.62, "orbital_moments_μB": {"spins along a": {"Zr1": -0.01, "Zr2": -0.014, "Fe1": 0.051, "Fe2": 0.05}}}, "structure": {"cell": {"a": 10.902}, "sites": [["Zr", "4a", 0, 0, 0], ["Zr", "8c", 0.25, 0.25, 0.25], ["Fe", "32f", 0.3878, 0.3878, 0.3878], ["Fe", "48h", 0, 0.1758, 0.1758], ["B", "24e", 0.2669, 0, 0]], "relaxed_in": "r²SCAN", "starting_structure": "a calculated one from the Alexandria database"}, "ground_state": {"method": "r²SCAN", "program": "dft", "energy_above_hull_meV_per_atom": 137, "magnetic_order": "ferrimagnetic"}, "notes_on_the_results": {"notes": ["Spin–orbit coupling is added to the collinear state by second variation. In r²SCAN the spin moments within atomic spheres are Zr1 −0.40, Zr2 −0.53, Fe1 2.37, Fe2 2.56, B −0.21 μB.", "The crystal and its order are cubic, so to second order in the coupling no direction is favoured. The fourth-order constant that is left isn't calculated. In a metal it is usually some hundredths of a MJ/m³, but can be much more where an atom has a large orbital moment."]}, "run_times": {"this_property": ["r²SCAN single point with force-theorem magnetic anisotropy (29 atoms, 5×5×5 k-mesh, spin-polarised): 84 s on 16 vCPUs (Intel Xeon)."]}}